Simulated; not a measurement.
{"formula": "Sr2YMoO6", "space_group": "P2_1/c", "property": "refractive index and optical absorption", "method": {"name": "r²SCAN+U by independent particles, moved to HSE06's gap, without excitons, local fields, phonons or spin–orbit coupling", "program": "dft", "known_error": "We have no test on magnets, and in our tests on 54 other crystals with direct gaps over 1.2 eV, it missed the refractive index measured below the gap by 3% on average."}, "notes": ["Those differ slightly, which adds to the error of any difference between the runs, and can by itself fail a check.", "In a magnet one shift for all transitions is crude, and those within an ion's own shell, which colour many such crystals, are missing.", "The onsets share the error of HSE06's gap. In our one test on a magnet of a 4d or 5d metal HSE06's gap was about 2 eV wider than the measured one, and in 44 magnetic insulators of 3d metals it missed by 0.7 eV on average.", "Coordinates of k are in the reciprocal axes of the conventional cell.", "The remaining notes are on the crystal's structure and ground state.", "The gap in r²SCAN+U may be too narrow, but a U on Mo or W can also open a gap in a crystal that is really a metal.", "r²SCAN+U can choose the wrong magnetic order, or give one to a crystal that really has none.", "A U can give moments to a compound with one d electron that really has none, as it does the metal SrVO₃, and VO₂, whose ions really pair."], "caution": "Some of these results are doubtful; see the notes after them.", "structure": {"cell": {"a": 5.769, "b": 5.834, "c": 10.036, "beta": 124.49}, "sites": [["Sr", "4e", 0.2569, 0.0378, 0.7522], ["Y", "2a", 0, 0, 0], ["Mo", "2d", 0.5, 0, 0.5], ["O", "4e", 0.1888, 0.021, 0.2637], ["O", "4e", 0.2647, 0.6875, 0.035], ["O", "4e", 0.3481, 0.219, 0.0414]], "relaxed_in": "r²SCAN+U (U = 2.7 eV on Mo)", "starting_structure": "a calculated one from the Alexandria database"}, "values": {"refractive_index_at_long_wavelengths": 2.18, "electronic_permittivity": 4.74, "refractive_index_at_589_nm": 1.71, "refractive_index_at_589_nm_by_polarisation": {"nearly perpendicular to the ab plane": 1.43, "along b": 1.83, "at 4° from a": 1.92}, "birefringence_at_long_wavelengths": 0.04, "birefringence_at_589_nm": 0.491, "abbe_number": null, "onset_of_direct_absorption_at_1_per_μm_eV": 1.81, "onset_above_band_gap_eV": 0.58, "onset_of_direct_absorption_at_10_per_μm_eV": 1.92, "direct_absorption_at_589_nm_per_μm": 10, "efficiency_of_an_ideal_solar_cell_0.5_μm_thick_by_direct_absorption_percent": 11.0}, "ground_state": {"method": "r²SCAN+U", "program": "dft", "energy_above_hull_meV_per_atom": 0, "magnetic_order": "ferromagnetic"}, "notes_on_the_results": {"notes": ["Every transition is moved up by 0.37 eV, which makes the least direct gap 1.39 eV, as in HSE06. The band gap in HSE06 is 1.24 eV, and without phonons nothing is absorbed between the two.", "The transition across r²SCAN+U's least direct gap, at a point near k = (0, 0, 0.4), is forbidden or nearly so: its Kane energy 2|p|²/m is under 0.01 eV. The first transition at that point whose mean Kane energy is 1 eV or more lies 2.28 eV higher.", "Direct absorption that is under 1 per μm, but can still matter in a thick piece, begins at the least direct gap of 1.39 eV.", "The polarisations' onsets lie close together: their spread, from where one reaches 1 per μm to where all do, is 0.05 eV.", "Up to 8 eV, the mean ε₂, smoothed, has peaks of 2.7 at 2.0 eV and 4.1 at 4.5 eV.", "Light of 589 nm lies above the direct gap, so the index there is the real part of a complex one, which we haven't tested and which can change fast with the wavelength. The mean index doesn't rise from 656 nm to 486, where it is 2.76 and 2.12, so it has no Abbe number.", "Sunlight (AM1.5G) offers 38.2 mA/cm² above the band gap of 1.24 eV, of which a film 500 nm thick on a mirror, with no reflection at its front, absorbs 13.1 by direct transitions. With only the radiative loss of a perfect absorber with that gap, a film's efficiency would be 11.0%.", "HSE06 can hold up moments and open a false gap in a compound of a 4d or 5d metal that is really a metal, as many ruthenates and molybdates are."]}, "run_times": {"this_property": ["HSE06 single point with band energies (20 atoms, 24 k-points, bands at 5 k-points, spin-polarised): 78 s on 16 vCPUs (AMD EPYC).", "PBEsol+U single point, 2 runs (20 atoms, 8 k-points, spin-polarised): 10 s each on 4 vCPUs (AMD EPYC).", "PBEsol+U search for the lowest filling of the orbitals (20 atoms, 8 k-points, spin-polarised, light settings): 1.8 min on 4 vCPUs (AMD EPYC).", "HSE06 single point with band energies (20 atoms, 24 k-points, bands at 5 k-points, spin-polarised): 3.9 min on 16 vCPUs (AMD EPYC).", "r²SCAN+U single point with independent-particle optics, 2 runs (20 atoms, 192 k-points, spin-polarised): 84 s (1 k-point for the optics, 66 empty bands) and 18 min (100 empty bands) on 16 vCPUs (AMD EPYC).", "Together these used 6.6 vCPU-hours."]}}